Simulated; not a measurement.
{"formula": "Mg3P2", "space_group": "Ia-3", "property": "point defect", "of": {"defect": "S on P's site", "site": ["P", "24d", 0.2737, 0, 0.25]}, "method": {"name": "r²SCAN supercell at one k-point, searched from several starting structures in PBEsol, corrected for its size, and set against HSE06's band edges", "program": "VASP 6.6.1, with our DFT code for the band edges and the permittivity, and pydefect 0.10.1 for the correction"}, "notes": ["Charges from +1 to −1 were calculated, in a supercell of 80 atoms whose images lie 12.0 Å apart. There, at one mean-value k-point, away from Γ, VASP relaxed twelve defect structures with PBEsol, and then, with r²SCAN, the best at each charge that the defect held. A relaxation stops, often at its first step in the second functional, once it is predicted to gain under 4 meV more in the first or 8 meV in the second, and that gain is counted. One that runs out of steps may have up to 50 meV left. The size correction (after Kumagai and Oba) uses a static permittivity of 11.0. Of two sites it is on the one that is lowest at a charge of +1, by 0.03 eV in PBEsol. Its other charges were started only there, and on another site its levels may differ.", "Aligned by the mean electrostatic potential, HSE06's valence-band top lies 0.31 eV below r²SCAN's, and its conduction-band bottom 0.03 eV below r²SCAN's, whose gap is 1.97 eV with the supercell's settings. Unless it is said below, a deep level stays put while those edges move, so its depth changes by that edge's shift.", "Only the nearest neighbours are listed, so longer bonds may be left out.", "The remaining notes are on the crystal's structure and ground state.", "The gap in r²SCAN is typically 20 to 30% too narrow, by our tests."], "caution": "Some of these results are doubtful; see the notes after them.", "values": {"host_band_gap_eV": 2.24, "stable_charges": [1, 0], "transition_levels": [{"charges": "+1/0", "above_valence_band_eV": 2.2, "below_conduction_band_eV": 0.04, "kind": "shallow donor"}], "formation_energy_with_fermi_level_at_valence_band_top_eV": {"+1": -1.28, "0": 0.92}, "formation_energy_with_fermi_level_in_mid_gap_eV": -0.16, "growth_for_these_energies": {"favours_the_defect": "most", "chemical_potentials_from_elements_at_0_K_eV": {"S": -3.35, "P": -2.06}, "in_equilibrium_with": ["elemental Mg", "solid MgS from the Materials Project"]}}, "structure": {"cell": {"a": 12.011}, "sites": [["Mg", "48e", 0.1038, 0.1362, 0.6299], ["P", "8a", 0, 0, 0], ["P", "24d", 0.2737, 0, 0.25]], "relaxed_in": "r²SCAN", "starting_structure": "a measured one from the Crystallography Open Database"}, "ground_state": {"method": "r²SCAN", "program": "our DFT code", "energy_above_hull_meV_per_atom": 0, "magnetic_order": "none"}, "notes_on_the_results": {"notes": ["The level (+1/0) is shallow: no deeper state of its electron was found by a search that began in PBEsol, and a hydrogen-like model with a calculated band mass of 0.35 free-electron masses binds it by roughly 0.04 eV.", "At a charge of +1, it has 6 Mg at 2.57 to 2.75 Å, where P had 6 Mg at 2.53 to 2.63 Å.", "At a charge of −1 the extra electrons spread widely from each of the search's usual starting structures that settled in PBEsol, whose conduction band lies too low. So four distorted starting structures were relaxed again at a k-point where that band lies 0.71 eV higher. The lowest structure that kept those electrons localised was relaxed in r²SCAN at the usual k-point, but gave no such state there. A DX centre isn't ruled out.", "With the Fermi level less than 1.28 eV above the valence-band top its energy is below zero, so it would form until it had pushed the Fermi level back."], "on_the_method": {"known_error": "Twenty donors' levels were 0.15 eV from measured ones on average, but the seven deeper than 0.1 eV were 0.4 off and the worst 1.4; formation energies were 0.5 eV off for Schottky and Frenkel pairs, nearly all in halides, and a like calculation of neutral oxygen vacancies was 0.8 eV off."}}, "run_times": {"this_property": ["Our DFT code, r²SCAN single point (40 atoms, 3×3×3 k-mesh): 14 s on 4 vCPUs (AMD EPYC).", "Our DFT code, HSE06 single point (40 atoms, 3×3×3 k-mesh): 93 s on 32 vCPUs (AMD EPYC).", "Our DFT code, r²SCAN single point with band energies (40 atoms, 3×3×3 k-mesh, bands at 4 k-points): 8 s on 16 vCPUs (AMD EPYC).", "Our DFT code, r²SCAN DFPT Γ-point phonons, permittivity and Born charges with their ground state (40 atoms, 3×3×3 k-mesh, further k-points of its own for the field's response): 2.4 min on 16 vCPUs (AMD EPYC).", "pydefect, finite-size charge corrections, 12 runs: 2 to 4 s each on 4 vCPUs, summing to 32 s.", "Its runs, timed or not, include those on the perfect crystal, and any on an element, but not those behind its hull of competing phases."]}}